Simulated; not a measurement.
{"formula": "Gd3Cu3Sb4", "space_group": "I-43d", "property": "magnetic ordering temperature, exchange couplings and magnons", "method": {"name": "r²SCAN fit to collinear orders' energies, with a classical Monte Carlo", "program": "The DFT code and UppASD 6.0.2", "known_error": "Our tests had too few crystals with such spins to give its error."}, "notes": ["These values belong to the calculated collinear order, which may well not be the real one, and another order would have others.", "The couplings are from the energies of collinear orders, with the relaxed crystal held. 12 runs were made, in cells of up to 40 atoms. The k-meshes have 27 to 64 points.", "The model leaves out anisotropy, which can hold a collinear order against a small gain.", "The Curie–Weiss temperature is much rougher than an ordering temperature, and can have the wrong sign where couplings compete.", "A coupling's neighbours are the number of such pairs that an atom of its first site has, on average.", "With the same couplings, quantum spins S would have mean-field and Curie–Weiss temperatures (S + 1)/S times as large as these classical ones.", "The model leaves out the spins' dipolar energy, which matters where they order at a few kelvin.", "The values leave out spin–orbit coupling.", "The remaining notes are on the crystal's structure and ground state.", "r²SCAN can choose the wrong magnetic order, or give one to a crystal that really has none."], "caution": "Some of these results are doubtful; see the notes after them.", "values": {"curie_temperature_K": null, "mean_field_temperature_K": null, "curie_weiss_temperature_K": -44, "model_keeps_the_order": false, "magnon_bandwidth_meV": null, "mean_spins_with_what_they_induce_μB": {"Gd": 7.0}, "chief_couplings": [{"pair": "Gd–Gd", "distance_Å": 4.5, "neighbours": 8, "spins": "67% opposed", "J_meV": -0.3}, {"pair": "Gd–Gd", "distance_Å": 5.38, "neighbours": 4, "spins": "parallel", "J_meV": 0.57}, {"pair": "Gd–Gd", "distance_Å": 6.58, "neighbours": 8, "spins": "67% opposed", "J_meV": -1.04}, {"pair": "Gd–Gd", "distance_Å": 8.15, "neighbours": 8, "spins": "67% opposed", "J_meV": -0.09}, {"pair": "Gd–Gd", "distance_Å": 8.33, "neighbours": 8, "spins": "parallel", "J_meV": -0.17}, {"pair": "Gd–Gd", "distance_Å": 8.67, "neighbours": 4, "spins": "parallel", "J_meV": -0.19}]}, "structure": {"cell": {"a": 9.616}, "sites": [["Gd", "12a", 0.375, 0, 0.25], ["Cu", "12b", 0.875, 0, 0.25], ["Sb", "16c", 0.0784, 0.0784, 0.0784]], "relaxed_in": "r²SCAN", "starting_structure": "a calculated one from the Materials Project"}, "measured": ["The measured magnetic order of its Gd atoms is antiferromagnetic, by magnetisation and susceptibility (Goraus et al., Journal of Magnetism and Magnetic Materials, 2022).", "A real order can be non-collinear, or repeat over a longer distance than any of the few arrangements that are calculated."], "ground_state": {"method": "r²SCAN", "program": "dft", "energy_above_hull_meV_per_atom": 0, "magnetic_order": "ferrimagnetic", "kind_of_order_is_decided_in_this_method": false}, "notes_on_the_results": {"notes": ["They are fitted to E = −Σ J e·e over pairs of unit vectors, so a positive J favours parallel spins. There are 6 couplings, out to 8.7 Å, which take in those of longer bonds. The fit misses the energies by 0.06 meV per spin, where those energies span 7.7 meV per spin.", "All of one atom's couplings add up to: Gd +3.96 meV. In such a sum each counts as positive where it favours this order. In the model, parallel spins lie 7.6 meV per spin above this order, with the structure held.", "Cooled in UppASD, the model ends in a spiral or canted state, 1.1 meV per spin below this order. That gain is 34.8% of the cooled state's energy. In that state the Gd–Gd pairs at 6.58 Å that are parallel in this order have a mean cosine of −0.54, and the Gd–Gd pairs at 6.58 Å that are opposed in this order have a mean cosine of −0.61.", "In a classical Monte Carlo (UppASD) the cooled state orders at 10 K, against 24 K in mean field. Since that state isn't the collinear order that was calculated, neither of its temperatures is given as a value. In a ferrimagnet the Curie–Weiss temperature describes only the susceptibility far above the transition, and says little about the transition itself.", "The remaining notes are on the crystal's structure and ground state.", "The magnetic order is undecided, since the lowest states are too close to rank with confidence.", "The ground state's band edges weren't searched for again with spin–orbit coupling, so its gap with that may be too wide.", "In r²SCAN, a gap as narrow as this crystal's is often half the real one, or less."]}, "run_times": {"this_property": ["r²SCAN single point, 2 runs (20 atoms, 4×4×4 k-mesh, spin-polarised): 42 to 66 s each on 4 vCPUs (AMD EPYC).", "r²SCAN single point, 10 runs (spin-polarised): from 21 s (40 atoms, 3×3×3 k-mesh) to 1.8 min (40 atoms, 32 k-points) on 16 vCPUs (AMD EPYC), summing to 12 min.", "UppASD, classical Heisenberg Monte Carlo temperature scan with the model's ground state (6 spins and 120 couplings per cell, supercells of some thousands of spins): 42 s on 16 vCPUs (AMD EPYC).", "Together these used 3.4 vCPU-hours."]}}